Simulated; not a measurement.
{"formula": "Ba3MgGe2O8", "space_group": "P-3m1", "property": "band gap under pressure", "method": {"name": "r²SCAN, from cells of slightly less and more volume with the shape and atoms relaxed, at 0 K", "program": "dft", "known_error": "In our tests of r²SCAN on nine mostly stiff crystals without moments, the gap's dE/d ln V was on average 1.0 eV from the measured one and its dE/dP 7 meV per GPa, though a soft crystal's error per GPa can be many times that."}, "notes": ["The remaining notes are on the crystal's structure and ground state.", "The gap in r²SCAN is typically 20 to 30% too narrow, by our tests."], "caution": "Some of these results are doubtful; see the notes after them.", "values": {"gap_slope_with_pressure_meV_per_GPa": 67.8, "gap_slope_with_log_volume_eV": -6.37, "least_direct_gap_slope_with_log_volume_eV": null, "hydrostatic_bulk_modulus_GPa": 94.0}, "structure": {"cell": {"a": 5.728, "c": 7.385}, "sites": [["Ba", "1a", 0, 0, 0], ["Ba", "2d", "1/3", "2/3", 0.3395], ["Mg", "1b", 0, 0, 0.5], ["Ge", "2d", "1/3", "2/3", 0.7715], ["O", "2d", "1/3", "2/3", 0.0041], ["O", "6i", 0.1689, 0.8311, 0.6773]], "relaxed_in": "r²SCAN", "starting_structure": "a calculated one from the Alexandria database"}, "ground_state": {"method": "r²SCAN", "program": "dft", "energy_above_hull_meV_per_atom": 8, "band_gap_eV": 4.84, "magnetic_order": "none"}, "notes_on_the_results": {"notes": ["With 2% less and more volume (steps of 0.02 in ln V), and the shape and atoms relaxed, the pressure changes by +1.96 and −1.79 GPa, which is a bulk modulus of 94.0 GPa. Each 1% of volume changes a by 0.36% and c by 0.28%.", "The r²SCAN gap changes by +128 meV when squeezed and by −127 meV when stretched, so dE/d ln V is −6.37 eV and dE/dP is 67.8 meV per GPa.", "The least direct gap changes by +87 meV when squeezed and by −124 meV when stretched. Those make no single slope. The squeezed side alone gives a dE/d ln V of −4.34 eV and the stretched side −6.21, and neither counts as a result."]}, "run_times": {"this_property": ["r²SCAN relaxation in a fixed cell, 5 runs (14 atoms, 240 k-points): from 7 s (2 steps) to 17 s (4 steps) on 16 vCPUs (AMD EPYC), summing to 51 s.", "r²SCAN single point with band energies, 3 runs (14 atoms, 48 k-points, bands at 36 k-points): 12 s each on 4 vCPUs (AMD EPYC), summing to 36 s.", "Together these used 16 vCPU-minutes."]}}